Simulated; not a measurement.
{"formula": "Ga2S3", "space_group": "P6_1", "property": "point defect", "of": {"defect": "F on S's site", "site": ["S", "6a", 0.0138, 0.6744, 0.7113]}, "method": {"name": "HSE06 supercell at one k-point, with the atoms held where r²SCAN left them after a search in PBEsol, and corrected for its size", "program": "VASP 6.6.1, with our DFT code for the band gap and the permittivities, and pydefect 0.10.1 for the correction", "known_error": "Twenty donors' levels were 0.13 eV from measured ones on average, but the eight deeper than 0.1 eV were 0.3 off and the worst 1.2."}, "notes": ["Only the nearest neighbours are listed, so longer bonds may be left out.", "The remaining notes are on the crystal's structure and ground state.", "The gap in r²SCAN is typically 20 to 30% too narrow, by our tests."], "caution": "Some of these results are doubtful; see the notes after them.", "structure": {"cell": {"a": 6.477, "c": 18.14}, "sites": [["Ga", "6a", 0.0055, 0.3316, 0], ["Ga", "6a", 0.0183, 0.364, 0.6636], ["S", "6a", 0.0014, 0.3457, 0.872], ["S", "6a", 0.0149, 0.3337, 0.5363], ["S", "6a", 0.0138, 0.6744, 0.7113]], "relaxed_in": "r²SCAN", "starting_structure": "a calculated one from the Materials Cloud three-dimensional crystals database, as copied in the data set Massive Atomic Diversity"}, "values": {"host_band_gap_eV": 2.93, "stable_charges": [1, -1], "transition_levels": [{"charges": "+1/-1", "above_valence_band_eV": 1.96, "below_conduction_band_eV": 0.96}]}, "ground_state": {"method": "r²SCAN", "program": "our DFT code", "energy_above_hull_meV_per_atom": 0, "magnetic_order": "none"}, "notes_on_the_results": {"notes": ["Charges from +1 to −3 were calculated, in a supercell of 90 atoms whose images lie 11.2 Å apart. There, at one mean-value k-point, away from Γ, VASP relaxed 19 defect structures with PBEsol, and then, with r²SCAN, the best at each charge that the defect held. A relaxation stops, often at its first step in the second functional, once it is predicted to gain under 4 meV more in the first or 8 meV in the second, and that gain is counted. One that runs out of steps may have up to 50 meV left. The size correction (after Kumagai and Oba) uses a static permittivity of 8.5 to 10.9 by axis. Of three sites it is on the one that is lowest at a charge of +1, by 0.91 and 0.93 eV in PBEsol. Its other charges were started only there, and on another site its levels may differ.", "VASP then ran HSE06 on five of the defect's structures and on the perfect cell, with the atoms held. Those are the states that were stable in r²SCAN or might become so, and the hybrid hasn't tested any other charge. The valence-band top is the perfect cell's highest level, moved by r²SCAN's step from its k-point to the true top, and the gap of 2.9 eV is HSE06's by our DFT code.", "As the Fermi level rises through the gap, the defect's charge goes from +1 to −1. (+1/−1) lies 1.96 eV above the valence-band top and 0.96 eV below the conduction-band bottom. It takes more than one electron at once (negative U), and there the charge 0 lies 0.25 eV higher.", "Counting from the valence-band top, the study from r²SCAN's energies, in the same gap, has (+1/−1) at 1.87 eV.", "At a charge of +1, it has 2 Ga at 1.95 Å, where S had 2 Ga at 2.20 Å, and lies 0.8 Å off the site. At a charge of −1, it has 1 Ga at 1.84 Å, where S had 2 Ga at 2.20 Å (of which 1 Ga is now 3.04 Å away), and lies 1.2 Å off the site.", "HSE06 often makes so wide a gap too narrow, by a few tenths of an eV or, in the widest, by over 2 eV, so levels may lie further from one edge or both than is given, and one just inside the true gap may be missed."]}, "run_times": {"this_property": ["Our DFT code, r²SCAN single point (30 atoms, 32 k-points): 25 s on 4 vCPUs (AMD EPYC).", "Our DFT code, HSE06 single point with band energies (30 atoms, 32 k-points, bands at 2 k-points): 3.2 min on 32 vCPUs (AMD EPYC).", "Our DFT code, r²SCAN single point with band energies (30 atoms, 50 k-points, bands at 4 k-points): 13 s on 16 vCPUs (AMD EPYC).", "Our DFT code, r²SCAN DFPT Γ-point phonons, permittivity and Born charges with their ground state (30 atoms, 50 k-points, further k-points of its own for the field's response): 4.8 min on 16 vCPUs (AMD EPYC).", "pydefect, finite-size charge corrections, 24 runs: 2 to 3 s each on 4 vCPUs, summing to 52 s.", "Its runs, timed or not, include those on the perfect crystal, and the semilocal search for the defect's structures."]}}